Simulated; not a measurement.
{"title": "Ligand's removal by a reducing agent's fragment, on bare Ru(0001): first SiMe₃F dissociates at its bond to F; and in this step the two parts join again and leave", "sort": "ligand's removal by a reducing agent's fragment", "process": "Steps of this sort occur in the reducing step of a metal's deposition. These molecules and this surface are one of many combinations that were calculated for comparison, and need not be a working process.", "equation": "F* + SiMe₃* → SiMe₃F", "notation": "A star marks what is bound to the surface. Me is methyl.", "surface": "bare Ru(0001), carrying the product of SiMe₃F → SiMe₃* + F*. Its Si atom is bonded to three Ru of the face's own", "molecules": ["SiMe₃F, fluorotrimethylsilane"], "series": [{"series": "on several surfaces: first SiMe₃F dissociates at its bond to F; and in this step the two parts join again and leave", "what_changes": "the surface", "here": "bare Ru(0001)"}, {"series": "on bare Ru(0001): first SiMe₃L dissociates at its bond to L; and in this step the two parts join again and leave", "what_changes": "the ligand L", "here": "F"}, {"series": "on bare Ru(0001): first a precursor of Si dissociates at its bond to F; and in this step the two parts join again and leave", "what_changes": "the rest of the precursor", "here": "SiMe₃F"}], "method": {"slab": "The slab was cut from the bulk crystal, with 4 atomic layers. The lowest 2 are held at the bulk's places. The cell has r²SCAN+rVV10's own lattice constants. For this record DFT relaxed all but the 32 held atoms of the slab's 78 (Ru₆₄SiC₃H₉F), in a periodic cell of 10.79 by 10.79 Å at 120° (1.01 nm²) that is 22.5 Å high.", "dft": "Plane-wave PAW DFT in our DFT code, with a cutoff of 570 eV (around which the plane waves fade out), a 3×3 mesh of k-points shifted from Γ by 0.5 and 0.5 of a step, Gaussian smearing of 0.2 eV and a dipole correction. Each gas is one molecule in a box, at the same cutoff. Structures were converged on r²SCAN+rVV10's own forces, to 0.03 eV/Å unless a doubt says otherwise, by our optimiser, in which a learned potential only chooses the next point. Each energy is then a single point with a search for lower electronic states, magnetic ones included. The values in rev-vdW-DF2 and RPBE are such single points on r²SCAN+rVV10's structures, and not those methods' own minima or saddles. RPBE has no dispersion term, so can put a state that dispersion binds, as it does a large adsorbed molecule, far too high.", "search": "Paths were searched with the potential PET-MAD (PET-MAD-S 1.6, learned from r²SCAN without spin), with D3(BJ) added. From 1 choice of reacting atoms it relaxed 286 poses with the bonds half made, tried to climb from 7 of them to saddles, and drove the bonds from 30 other starts, and found 28 paths, repeats included. A second learned potential made 122 further searches for saddles. 10 of the lowest paths were then tried in DFT. A path, or another reaction altogether, may exist.", "zero_point_terms": "They are harmonic, from the vibrations of 20 atoms at and around the reacting bonds, with all the others held. Each is for r²SCAN+rVV10's own states, and needn't suit a method whose value is between others.", "warnings": "The optimiser's points go through the program's interface for dynamics, which can warn of a trajectory's energy whenever the search jumps to an unrelated structure. A real change of electronic state at a given structure shows against its single point, and is then listed as a doubt."}, "known_errors": ["This sort of step hasn't been checked against measurements. Where 17 of our saddles' energies from the gas were set against experiments, mostly for small molecules on silicon and metals, r²SCAN+rVV10 was off by 0.38 eV on average (70% of their mean size), and too low in 16. On the same structures the error was 0.30 eV (55%) in rev-vdW-DF2, 0.28 eV (51%) in RPBE.", "In 97 random steps of this kind, searched with one potential, a second search with twice the tries found a path more than 0.1 eV lower, or one with no barrier, in 16, where barriers averaged 0.9 eV. Three slower ones hadn't ended, and neither search can find a mechanism that wasn't among its routes.", "On our structures, mostly of non-metals, VASP's single points repeated 133 of r²SCAN+rVV10's barriers to 0.008 eV on average (1% of their mean size), and 159 reaction energies to 0.012 eV (1%). A finer k-mesh moved such values by under 0.01 eV on average (under 1%), and by 0.17 eV at most.", "Energies are electronic ones, extrapolated to no smearing, with no zero-point, thermal or entropy terms and no spin–orbit coupling. They hold for this slab and coverage, and the slab's size wasn't varied for this case."], "reacting_bonds": {"where_the_product's_search_began": "from neighbouring sites", "bonds_to_form": ["Si65–F78"], "bonds_free_to_break_or_stay": ["Si65–Ru50", "Si65–Ru54", "Si65–Ru55", "F78–Ru51", "F78–Ru52", "F78–Ru56", "C66–Ru50", "C74–Ru55"]}, "outcome": "No path for this step was found, so the barrier is unknown. One search ended thus: “The search hadn't ended after 540 DFT calculations.” The product is the lowest that a separate search with the potential found, relaxed by DFT.", "values": [{"quantity": "barrier", "definition": "No path was found.", "eV": null}, {"quantity": "reaction energy", "definition": "The energy of the products apart less that of the surface before the step. It's negative where the step releases energy.", "eV": {"r²SCAN+rVV10": 0.64, "rev-vdW-DF2": 0.27, "RPBE": -1.23}, "agreement": "The slab's 2 methods with dispersion agree on the sign, and span 0.37 eV, or 58% of r²SCAN+rVV10's value. RPBE, without dispersion, has the opposite sign to r²SCAN+rVV10.", "zero_point_term_to_add_eV": {"r²SCAN+rVV10": 0.05}}], "states": {"about": "All of these are r²SCAN+rVV10's, unless a key names another method. An atom's number is its place in the cell, and a bonded neighbour is any atom within about 1.3 times the sum of the covalent radii, which at a saddle can be a mere contact. Energies count from the surface before the step, with any arriving gas far away. Where a molecule has no bound empty level, its LUMO is a state of its box. A d band's centre is taken from 10 eV below the Fermi level to 5 eV above. The dipole is the whole cell's, and is positive where its positive end is on top.", "in_order": [{"state": "the surface before the step", "is": "a minimum", "energy_eV": 0.0, "lengths_Å": {"Si65–F78": 4.35, "Si65–Ru50": 2.66, "Si65–Ru54": 2.44, "Si65–Ru55": 2.64, "F78–Ru51": 2.22, "F78–Ru52": 2.3, "F78–Ru56": 2.28, "C66–Ru50": 2.49, "C74–Ru55": 2.46}, "bonded_neighbours_Å": {"Ru50": "C66 2.49, 9 Ru at 2.62 to 2.76, Si65 2.66", "Ru51": "F78 2.22, 9 Ru at 2.55 to 2.76", "Ru52": "F78 2.30, 9 Ru at 2.56 to 2.74", "Ru54": "Si65 2.44, 9 Ru at 2.60 to 2.74", "Ru55": "C74 2.46, 9 Ru at 2.61 to 2.75, Si65 2.64", "Ru56": "F78 2.28, 9 Ru at 2.55 to 2.76", "Si65": "C70 1.89, C66 1.93, C74 1.93, Ru54 2.44, Ru55 2.64, Ru50 2.66", "C66": "H67 1.09, H69 1.09, H68 1.13, Si65 1.93, Ru50 2.49", "C74": "H75 1.09, H76 1.09, H77 1.13, Si65 1.93, Ru55 2.46", "F78": "Ru51 2.22, Ru56 2.28, Ru52 2.30"}, "bader_charges_e": {"Ru50": 0.03, "Ru51": 0.14, "Ru52": 0.11, "Ru54": -0.23, "Ru55": 0.03, "Ru56": 0.11, "Si65": 2.2, "C66": -0.77, "C74": -0.77, "F78": -0.69}, "work_function_eV": 4.41, "d_band_centres_from_the_fermi_level_eV": {"Ru50": -1.78, "Ru51": -1.73, "Ru52": -1.73, "Ru54": -1.76, "Ru55": -1.78, "Ru56": -1.74}, "dipole_e_Å": 0.41}, {"state": "the surface after the step", "is": "a minimum", "bonded_neighbours_Å": {"Ru50": "9 Ru at 2.57 to 2.70", "Ru51": "9 Ru at 2.57 to 2.70", "Ru52": "9 Ru at 2.57 to 2.70", "Ru54": "9 Ru at 2.57 to 2.70", "Ru55": "9 Ru at 2.57 to 2.70", "Ru56": "9 Ru at 2.57 to 2.70"}, "bader_charges_e": {"Ru50": -0.06, "Ru51": -0.06, "Ru52": -0.06, "Ru54": -0.06, "Ru55": -0.06, "Ru56": -0.06}, "work_function_eV": 5.15, "dipole_e_Å": 0.02}, {"state": "the leaving gas", "is": "a molecule of SiC₃H₉F", "lengths_Å": {"Si65–F78": 1.61}, "bonded_neighbours_Å": {"Si65": "F78 1.61, C66 1.86, C70 1.86, C74 1.86", "C66": "H68 1.09, H69 1.09, H67 1.09, Si65 1.86", "C74": "H75 1.09, H76 1.09, H77 1.09, Si65 1.86", "F78": "Si65 1.61"}, "bader_charges_e": {"Si65": 3.06, "C66": -0.75, "C74": -0.75, "F78": -0.88}, "homo_lumo_gap_eV": {"r²SCAN+rVV10": 7.31}}]}, "structures": {"about": "Positions in Å of the reacting groups and the atoms that hold them, with the vacuum along +z. The slab is periodic in its plane, so two bonded atoms may be printed a cell apart. The minima and saddles are r²SCAN+rVV10's.", "the surface before the step": "Ru50 -0.02 3.09 12.38; Ru51 -1.38 5.49 12.30; Ru52 -2.69 7.79 12.30; Ru54 2.73 3.09 12.33; Ru55 1.37 5.47 12.37; Ru56 -0.04 7.80 12.29; Si65 1.59 3.77 14.39; C66 -0.10 2.98 14.87; H67 0.12 2.03 15.36; H68 -0.94 2.72 14.16; H69 -0.58 3.68 15.55; C70 2.74 3.13 15.74; H71 2.86 2.05 15.67; H72 3.73 3.59 15.65; H73 2.32 3.38 16.72; C74 1.42 5.64 14.83; H75 2.33 5.93 15.34; H76 0.55 5.73 15.49; H77 1.24 6.49 14.12; F78 -1.33 6.96 13.96", "the surface after the step": "Ru50 0.00 3.12 12.30; Ru51 -1.35 5.45 12.30; Ru52 2.69 -1.56 12.30; Ru54 2.69 3.12 12.30; Ru55 1.35 5.45 12.30; Ru56 0.00 7.79 12.30"}, "run_times": ["search for the lowest product with the learned potential PET-MAD and D3(BJ), 2 runs (78 atoms): 171 to 305 s each on 16 vCPUs (AMD EPYC).", "first guesses at the step's saddles with the learned potential PET-MAD and D3(BJ), 3 runs (78 atoms): 258 to 551 s each on 16 vCPUs (AMD EPYC).", "relaxations with a learned potential, and not DFT, 2 runs (64 to 78 atoms): 4 to 46 s each on one shared H100.", "checks of the proposed structures with the learned potential PET-MAD and D3(BJ), 4 runs (78 atoms): 10 to 128 s each on 8 vCPUs (AMD EPYC, Intel Xeon).", "r²SCAN+rVV10 relaxation in our DFT code, with the learned potential PET-MAD choosing the steps, 8 runs (64 to 78 atoms): 120 to 347 s each on 16 vCPUs (AMD EPYC).", "r²SCAN+rVV10 single point in our DFT code, with a search for lower electronic states, 8 runs (64 to 78 atoms): 557 to 1,013 s each on 16 vCPUs (AMD EPYC, Intel Xeon).", "r²SCAN+rVV10 relaxation of a molecule in our DFT code, with the learned potential PET-MAD choosing the steps, 3 runs (14 atoms): 33 to 80 s each on 8 vCPUs (AMD EPYC, Intel Xeon).", "r²SCAN+rVV10 single point of a molecule in our DFT code, with a search for lower electronic states, 3 runs (14 atoms): 42 to 48 s each on 8 vCPUs (AMD EPYC).", "search for the step's paths with the learned potential PET-MAD and D3(BJ), 2 runs (78 atoms): 1,818 to 3,181 s each on 16 vCPUs (AMD EPYC).", "searches for saddles and their ends with a learned potential, and not DFT, 6 runs (78 atoms): 3 to 479 s each on one shared H100.", "turning groups about their bonds, with no energies, 2 runs: 1 to 3 s each on 4 vCPUs (AMD EPYC).", "r²SCAN+rVV10 search for saddles and their ends in our DFT code, with the learned potential PET-MAD choosing the steps, 2 runs (78 atoms): 25,738 to 51,476 s each on 16 vCPUs (AMD EPYC, Intel Xeon).", "rev-vdW-DF2 single point of a molecule in our DFT code, with a search for lower electronic states (14 atoms): 36 s on 8 vCPUs (AMD EPYC).", "RPBE single point of a molecule in our DFT code, with a search for lower electronic states (14 atoms): 23 s on 8 vCPUs (AMD EPYC).", "rev-vdW-DF2 single point in our DFT code, with a search for lower electronic states, 2 runs (64 to 78 atoms): 277 to 305 s each on 16 vCPUs (AMD EPYC).", "RPBE single point in our DFT code, with a search for lower electronic states, 2 runs (64 to 78 atoms): 624 to 716 s each on 16 vCPUs (Intel Xeon).", "r²SCAN+rVV10 force constants by finite differences in our DFT code, 2 runs (64 to 78 atoms): 2,239 to 6,171 s each on 16 vCPUs (AMD EPYC, Intel Xeon Platinum 8488C).", "r²SCAN+rVV10 force constants by finite differences in our DFT code (14 atoms): 500 s on 8 vCPUs (AMD EPYC)."]}